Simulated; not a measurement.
{"formula": "Ca2Ni3GaAs4", "space_group": "P-4m2", "property": "electric field gradients and quadrupole couplings", "method": {"name": "r²SCAN", "program": "our DFT code", "known_error": "In our tests on 74 crystals, 83 quadrupole couplings of various elements lay typically 10% from the measured ones, and within 25% four times in five, though small ones can be far off."}, "notes": ["The gradients are for atoms at rest. Vzz is the tensor's principal value of largest size. A coupling is the size of eQVzz/h, for the isotope's tabulated quadrupole moment Q (Stone, IAEA, INDC(NDS)-0833, 2021). A site's number counts its element's sites in the structure's order."], "caution": "Some of these results are doubtful; see the notes after them.", "structure": {"cell": {"a": 4.16, "c": 9.871}, "sites": [["Ca", "2g", 0, 0.5, 0.2634], ["Ni", "1a", 0, 0, 0], ["Ni", "2g", 0, 0.5, 0.6163], ["Ga", "1b", 0.5, 0.5, 0], ["As", "1c", 0.5, 0.5, 0.5], ["As", "1d", 0, 0, 0.5], ["As", "2g", 0, 0.5, 0.8531]], "relaxed_in": "r²SCAN", "starting_structure": "a calculated one from the Alexandria database"}, "values": {"sites": {"Ca": {"Vzz_1e21_V_per_m2": 0.73, "asymmetry": 0.63, "isotope": "43Ca", "quadrupole_coupling_size_MHz": 0.722, "highest_NQR_line_MHz": 0.148}, "Ni1": {"Vzz_1e21_V_per_m2": -0.79, "asymmetry": 0.0, "isotope": "61Ni", "quadrupole_coupling_size_MHz": 3.1, "highest_NQR_line_MHz": 1.55}, "Ni2": {"Vzz_1e21_V_per_m2": -1.5, "asymmetry": 0.59, "isotope": "61Ni", "quadrupole_coupling_size_MHz": 5.88, "highest_NQR_line_MHz": 3.1}, "Ga": {"Vzz_1e21_V_per_m2": -2.57, "asymmetry": 0.0, "isotope": "69Ga", "quadrupole_coupling_size_MHz": 10.6, "highest_NQR_line_MHz": 5.32}, "As1": {"Vzz_1e21_V_per_m2": -12.6, "asymmetry": 0.0, "Vzz_axis": "along c", "isotope": "75As", "quadrupole_coupling_size_MHz": 94.5, "highest_NQR_line_MHz": 47.3}, "As2": {"Vzz_1e21_V_per_m2": -14.6, "asymmetry": 0.0, "Vzz_axis": "along c", "isotope": "75As", "quadrupole_coupling_size_MHz": 109, "highest_NQR_line_MHz": 54.7}, "As3": {"Vzz_1e21_V_per_m2": 10.1, "asymmetry": 0.27, "Vzz_axis": "at right angles to c", "isotope": "75As", "quadrupole_coupling_size_MHz": 75.6, "highest_NQR_line_MHz": 38.2}}}, "ground_state": {"method": "r²SCAN", "program": "our DFT code", "energy_above_hull_meV_per_atom": 112, "magnetic_order": "none"}, "notes_on_the_results": {"notes": ["By Löwdin's projections, As1's p orbital along the axis of Vzz holds 1.40 electrons, and the two across it 1.15 each on average; As2's p orbital along the axis of Vzz holds 1.41 electrons, and the two across it 1.14 each on average; As3's p orbital along the axis of Vzz holds 1.15 electrons, and the two across it 1.35 each on average. These counts move charge from anions to cations, so they compare only between sites with like neighbours, and to about 0.03 electron. In our tests such counts followed large changes of a gradient, but not always those of about 10%.", "The gradient at Ni1 and Ni2 is less sure than the known error says. In our repeats of gradients over 0.3 × 10²¹ V/m² that passed our other checks, our DFT code's and VASP's sizes differed by over a quarter at 17 of 48 sites of Ni and 12 of 44 of Ir, against 4% of all others.", "At Ca, Ni1, Ni2 and Ga, a coarser mesh of k-points may change the gradient by up to a quarter, or by 0.04 × 10²¹ V/m² where it is small."]}, "run_times": {"this_property": ["Our DFT code, r²SCAN single point with electric field gradients, 2 runs (10 atoms): 13 s (1,152 k-points) and 38 s (2,352 k-points) on 16 vCPUs (AMD EPYC).", "Our DFT code, r²SCAN single point (10 atoms, 576 k-points): 70 s on 4 vCPUs (Intel Xeon).", "Together these used 18 vCPU-minutes."]}}